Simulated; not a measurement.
{"formula": "HgInUCl6", "space_group": "P-31c", "property": "orbital make-up of the electronic states", "method": {"name": "r²SCAN+rVV10, with Löwdin's projections of the states", "program": "our DFT code", "known_error": "In our tests on 61 crystals, our DFT code and VASP agreed within 0.05 eV on a centre and 1 point on a share nine times in ten, but another choice of orbitals often changes a share by 10 to 60% of itself, and typically moves a centre by 0.1 eV, or by 0.3 for an early metal's d and 0.7 for a metal's p."}, "notes": ["Our DFT code projects the states on free atoms' orbitals, made orthogonal by Löwdin's method, and our own script averages over energy, so counts and shares are approximate.", "A shell's centre is the mean energy of the middle 80% of its filled states, over all its element's atoms, and its marks are the means around their 10% and 90% points. Its count includes its share of the bonds, so a formally empty shell has one too.", "Energies are from the valence-band top, and states are counted down to −12 eV, or −17 for Hg 5d, In 5s, In 5p, U 6d and Cl 3p. A shell may have gaps between its marks, so its centre is a mean and needn't be a level. Weight in a distant band can pull a mark far out, and the centre too.", "In reality the 5f states of U are much changed by spin–orbit coupling and by correlation, which are left out, so their figures are only a rough guide.", "The shares of the highest filled and the lowest empty state are means over any states that are degenerate with them. Those within 0.3 eV can differ, since a flatter band nearby can outweigh that state.", "The d shell of U is wide enough to take in part of the neighbours' states, so its weight in the filled states can be too high.", "These states are calculated without spin–orbit coupling, which would split Hg 5d and In 5p.", "The remaining notes are on the crystal's structure and ground state.", "A partly filled 5f shell has several states in r²SCAN, and a calculation can end in one that is up to 0.1 eV per atom above the lowest, with another gap and another ranking of the magnetic orders. In our tests against measurement, r²SCAN bound uranium's fluorides and chlorides too strongly, by 0.06 to 0.24 eV per atom, and most at its highest valences.", "The ground state's moments on uranium are the spins alone, without the orbital moments that spin–orbit coupling brings. The real moments on uranium, and their order, may be quite different, or they may vanish.", "r²SCAN puts the filled 5f levels of uranium too high and the empty ones too low, so the real gap may be much wider than r²SCAN's, as it was by 1.5 to 2 eV in our tests of three dioxides.", "With spin–orbit coupling a gap in r²SCAN+rVV10 is usually too narrow, so it needn't be nearer the real one than the gap without.", "r²SCAN+rVV10 can choose the wrong magnetic order, or give one to a crystal that really has none."], "caution": "Some of these results are doubtful; see the notes after them.", "structure": {"cell": {"a": 7.812, "c": 11.624}, "sites": [["Hg", "2b", 0, 0, 0], ["In", "2c", "1/3", "2/3", 0.25], ["U", "2d", "2/3", "1/3", 0.25], ["Cl", "12i", 0.0582, 0.4058, 0.6266]], "relaxed_in": "r²SCAN+rVV10", "starting_structure": "a calculated one from the Alexandria database"}, "values": {"filled_shells": {"Hg 5d": {"electrons_per_atom": 10.0, "centre_eV": -4.26, "lower_mark_eV": -4.6, "upper_mark_eV": -3.8}, "In 5s": {"electrons_per_atom": 1.9, "centre_eV": -2.52, "lower_mark_eV": -5.0, "upper_mark_eV": -1.2}, "In 5p": {"electrons_per_atom": 0.6, "centre_eV": null, "lower_mark_eV": null, "upper_mark_eV": -2.8}, "U 6d": {"electrons_per_atom": 2.4, "centre_eV": null, "lower_mark_eV": null, "upper_mark_eV": -3.1}, "U 5f": {"electrons_per_atom": 2.7, "centre_eV": -1.95, "lower_mark_eV": -3.4, "upper_mark_eV": -0.6}, "Cl 3p": {"electrons_per_atom": 5.2, "centre_eV": -3.31, "lower_mark_eV": -4.6, "upper_mark_eV": -2.4}}, "shares_within_0.3_eV_of_the_valence_band_top_percent": {"Cl 3p": 11, "U 5f": 10, "U 6d": 2, "In 5p": 1, "In 5s": 1, "the rest": 76}, "shares_within_0.3_eV_of_the_conduction_band_bottom_percent": {"U 5f": 82, "Cl 3p": 14, "the rest": 3}, "shares_of_the_highest_filled_state_percent": {"U 5f": 16, "Cl 3p": 15, "In 5p": 2, "the rest": 67}, "shares_of_the_lowest_empty_state_percent": {"U 5f": 77, "Cl 3p": 19, "the rest": 3}}, "ground_state": {"method": "r²SCAN+rVV10", "program": "our DFT code", "energy_above_hull_meV_per_atom": 201, "magnetic_order": "antiferromagnetic"}, "notes_on_the_results": {"notes": ["Part of In 5p lies far down, among the s bands, which pull its lower mark down to −15.3 eV, and can pull its centre too, which comes out at −5.59 eV, so neither is given as a value.", "Part of U 6d lies far down, among the s bands, which pull its lower mark down to −15.7 eV, and can pull its centre too, which comes out at −6.40 eV, so neither is given as a value.", "The rest of the states lies in shells that aren't named, such as most elements' outer s, or in no orbital, as between the atoms. At the valence-band top it is so large that the named shells are a poor description. Most metals' empty p shells aren't projected on, so their neighbours' counts and shares take in part of that weight.", "The remaining notes are on the crystal's structure and ground state.", "The crystal's relaxation moved far from the starting structure.", "The crystal's strongest bonds, judged by their lengths, formed layers before its relaxation, and now form a three-dimensional network.", "The spins lie 7.4 Å or more apart and hardly couple, so they would be paramagnetic at all but the lowest temperatures.", "The ground state's band edges weren't searched for again with spin–orbit coupling, so its gap with that may be too wide."]}, "run_times": {"this_property": ["Our DFT code, r²SCAN+rVV10 single point with density of states (36 atoms, 36 k-points, 140-point k-mesh for the density of states, spin-polarised): 7.7 min on 16 vCPUs (Intel Xeon)."]}}